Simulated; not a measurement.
{"formula": "Sc9Zr4In11", "space_group": "Cmmm", "property": "electric field gradients and quadrupole couplings", "method": {"name": "r²SCAN", "program": "dft", "known_error": "In our tests on 74 crystals, none a known magnet or with a U, 83 quadrupole couplings lay typically 10% from the measured ones, but small ones can be far off, and in four salts with nearly degenerate d orbitals Fe's Mössbauer splittings were mostly 1.6 to 3 times too large."}, "notes": ["The gradients are for atoms at rest. Vzz is the tensor's principal value of largest size. A coupling is the size of eQVzz/h, for the isotope's tabulated quadrupole moment Q (Stone, IAEA, INDC(NDS)-0833, 2021). A site's number counts its element's sites in the structure's order.", "Spin–orbit coupling is left out, which can move the gradients at and beside In. In our tests it moved some heavy elements' by next to nothing, and Bi's in Bi₂Se₃ by over half.", "The remaining notes are on the crystal's structure and ground state.", "r²SCAN can give a metal moments that are too large, or that the real one lacks, and can choose the wrong order."], "caution": "Some of these results are doubtful; see the notes after them.", "values": {"sites": {"Sc1": {"Vzz_1e21_V_per_m2": 1.84, "asymmetry": 0.34, "isotope": "45Sc", "quadrupole_coupling_size_MHz": 9.8, "highest_NQR_line_MHz": 2.08}, "Sc2": {"Vzz_1e21_V_per_m2": -1.08, "asymmetry": 0.72, "isotope": "45Sc", "quadrupole_coupling_size_MHz": 5.77, "highest_NQR_line_MHz": 1.17}, "Sc3": {"Vzz_1e21_V_per_m2": 1.38, "asymmetry": 0.75, "isotope": "45Sc", "quadrupole_coupling_size_MHz": 7.34, "highest_NQR_line_MHz": 1.48}, "Zr": {"Vzz_1e21_V_per_m2": 2.2, "asymmetry": 0.12, "isotope": "91Zr", "quadrupole_coupling_size_MHz": 9.37, "highest_NQR_line_MHz": 2.8}, "In1": {"Vzz_1e21_V_per_m2": -13.0, "asymmetry": 0.12, "Vzz_axis": "along a", "isotope": "115In", "quadrupole_coupling_size_MHz": 242, "highest_NQR_line_MHz": 40.3}, "In2": {"Vzz_1e21_V_per_m2": -15.2, "asymmetry": 0.07, "Vzz_axis": "along a", "isotope": "115In", "quadrupole_coupling_size_MHz": 284, "highest_NQR_line_MHz": 47.3}, "In3": {"Vzz_1e21_V_per_m2": -10.0, "asymmetry": 0.78, "Vzz_axis": "along a", "isotope": "115In", "quadrupole_coupling_size_MHz": 187, "highest_NQR_line_MHz": 29.6}, "In4": {"Vzz_1e21_V_per_m2": -15.5, "asymmetry": 0.26, "Vzz_axis": "along a", "isotope": "115In", "quadrupole_coupling_size_MHz": 289, "highest_NQR_line_MHz": 48.0}, "In5": {"Vzz_1e21_V_per_m2": -14.2, "asymmetry": 0.06, "Vzz_axis": "at 84° to its shortest bond (to In)", "isotope": "115In", "quadrupole_coupling_size_MHz": 265, "highest_NQR_line_MHz": 44.1}}}, "structure": {"cell": {"a": 18.07, "b": 18.895, "c": 3.152}, "sites": [["Sc", "2a", 0, 0, 0], ["Sc", "8p", 0.1188, 0.4124, 0], ["Sc", "8p", 0.1234, 0.2426, 0], ["Zr", "8p", 0.141, 0.0817, 0], ["In", "2c", 0.5, 0, 0.5], ["In", "4h", 0.2638, 0, 0.5], ["In", "4j", 0, 0.146, 0.5], ["In", "4j", 0, 0.3245, 0.5], ["In", "8q", 0.2431, 0.331, 0.5]], "relaxed_in": "r²SCAN", "starting_structure": "a calculated one from the Alexandria database"}, "ground_state": {"method": "r²SCAN", "program": "dft", "energy_above_hull_meV_per_atom": 68, "magnetic_order": "antiferromagnetic", "kind_of_order_is_decided_in_this_method": false}, "notes_on_the_results": {"notes": ["By Löwdin's projections, In2's p orbital along the axis of Vzz holds 1.01 electrons, and the two across it 0.74 each on average; In4's p orbital along the axis of Vzz holds 1.05 electrons, and the two across it 0.75 each on average; In5's p orbital along the axis of Vzz holds 1.02 electrons, and the two across it 0.74 each on average. These counts move charge from anions to cations, so they compare only between sites with like neighbours, and to about 0.03 electron. In our tests such counts followed large changes of a gradient, but not always those of about 10%.", "At Sc1, Sc2, Sc3 and Zr, a coarser mesh of k-points may change the gradient by up to a quarter, or by 0.04 × 10²¹ V/m² where it is small.", "The gradients are those of the magnetic state, whose order, uneven filling of the orbitals or slight distortion can give a site a gradient or an asymmetry that the structure's symmetry forbids. Where it makes a site's atoms differ, the largest is given. Vzz runs from −1.08 to −1.05 at Sc2, from +1.33 to +1.38 at Sc3 and from +1.96 to +2.20 at Zr. An NQR line leaves out the hyperfine field of that order, which would split it.", "The remaining notes are on the crystal's structure and ground state.", "The magnetic order is undecided, since the lowest states are too close to rank with confidence."]}, "run_times": {"this_property": ["r²SCAN single point with electric field gradients (48 atoms, 88 k-points, spin-polarised): 14 min on 16 vCPUs (AMD EPYC).", "r²SCAN single point with electric field gradients (48 atoms, 60 k-points, spin-polarised): 43 min on 32 vCPUs (Intel Xeon).", "r²SCAN single point with electric field gradients, with its SCF unconverged, 2 runs (48 atoms, 60 k-points, spin-polarised): 13 to 35 min each on 16 vCPUs.", "r²SCAN single point (48 atoms, 88 k-points, spin-polarised): 73 min on 32 vCPUs (Intel Xeon).", "Together these used 78 vCPU-hours."]}}